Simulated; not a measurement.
{"formula": "Rb2Pd3P2", "space_group": "C2", "property": "band gap", "method": {"name": "HSE06, without phonons or spin–orbit coupling", "program": "dft", "known_error": "In our tests HSE06 closed several narrow gaps, of up to 0.3 eV, and an optical one of 0.75 eV. A zero can also be false where the real crystal has a lower symmetry."}, "structure": {"cell": {"a": 12.307, "b": 4.396, "c": 6.622, "beta": 100.75}, "sites": [["Rb", "4c", 0.1171, 0, 0.3646], ["Pd", "2a", 0, 0.5488, 0], ["Pd", "4c", 0.1921, 0.8516, 0.9164], ["P", "4c", 0.1345, 0.3489, 0.8476]], "relaxed_in": "r²SCAN+rVV10", "starting_structure": "a guess, made by putting other elements into another crystal's structure, and relaxing or resizing it with learned potentials"}, "values": {"band_gap_eV": 0.0}, "ground_state": {"method": "r²SCAN+rVV10", "program": "dft", "energy_above_hull_meV_per_atom": 0, "band_gap_eV": 0.0, "magnetic_order": "none"}, "notes_on_the_results": {"notes": ["The remaining notes are on the crystal's structure and ground state.", "The crystal's relaxation began in space group P1 with 7 atoms in the primitive cell, and ended within 0.03 Å of the higher symmetry of space group C2."]}, "run_times": {"this_property": ["HSE06 single point with band energies (7 atoms, 96 k-points, bands at 11 k-points): 47 s on 16 vCPUs (Intel Xeon)."]}}